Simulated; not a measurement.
{"material": "amorphous W₆₃Ir₃₇", "nominal_atomic_percent": {"Ir": 37.0, "W": 63.0}, "how_its_cells_were_made": "The learned potential PET-MAD-S 1.6 cooled 6 melts of about 100 atoms (starting temperature 2900 to 3000 K) at 24 to 210 K/ps, with its pressure corrected to DFT's, to 45% of their starting temperature, and then to 300 K in a few ps. VASP, in r²SCAN at one k-point, without spin, then relaxed each glass's atoms and volume at 0 K. So fast a quench leaves more disorder than a real glass has, and the composition may really crystallise or unmix.", "cell": "Number 5 of 5. One cell's values scatter about the glass's.", "atoms_in_the_cell": {"Ir": 38, "W": 64}, "structure": {"method": "A learned potential's quench, relaxed in r²SCAN by VASP.", "cubic_cell_side_angstrom": 11.723, "positions_angstrom": {"Ir": [[0.64, 9.5, 8.09], [11.22, 9.73, 5.57], [10.17, 0.23, 1.57], [2.23, 9.62, 5.78], [6.28, 9.76, 0.29], [9.37, 3.93, 8.36], [7.31, 3.33, 6.94], [3.06, 0.69, 3.04], [1.65, 4.64, 3.23], [3.04, 9.72, 3.02], [6.33, 2.13, 3.08], [4.12, 4.01, 9.22], [7.08, 5.45, 8.66], [0.44, 8.75, 3.06], [2.78, 8.07, 8.92], [3.37, 6.82, 6.41], [1.09, 0.5, 9.39], [11.53, 6.37, 4.14], [7.17, 7.28, 0.97], [0.55, 7.52, 10.21], [10.2, 7.95, 7.28], [8.74, 11.0, 6.25], [5.76, 4.85, 2.05], [4.71, 9.05, 7.12], [1.11, 11.03, 1.44], [3.69, 0.85, 10.07], [0.38, 3.16, 7.4], [5.61, 5.48, 11.03], [8.34, 5.04, 1.5], [10.65, 0.78, 4.4], [6.91, 2.97, 0.52], [1.58, 3.97, 0.63], [10.41, 11.33, 8.3], [8.77, 1.28, 11.09], [6.11, 6.83, 6.15], [1.57, 5.53, 8.28], [8.61, 2.66, 4.61], [4.86, 1.23, 1.04]], "W": [[8.89, 9.36, 0.55], [2.71, 5.9, 10.63], [2.13, 10.03, 10.51], [4.96, 9.85, 9.64], [0.62, 6.46, 1.24], [9.22, 3.89, 11.08], [6.19, 0.56, 10.44], [7.34, 0.21, 1.23], [4.18, 11.45, 5.54], [3.06, 10.95, 7.98], [8.17, 0.17, 3.74], [7.32, 9.24, 2.84], [3.67, 3.16, 2.61], [8.02, 10.51, 9.86], [10.09, 8.96, 9.71], [4.27, 2.48, 5.12], [9.68, 7.38, 2.47], [9.84, 6.68, 11.66], [6.73, 9.79, 5.31], [6.48, 4.21, 4.67], [9.95, 1.88, 6.62], [11.4, 9.01, 0.56], [5.32, 1.8, 7.88], [0.51, 2.02, 2.45], [11.67, 4.91, 10.45], [4.28, 5.51, 4.2], [3.39, 5.8, 1.47], [1.67, 2.05, 4.94], [4.88, 7.87, 2.13], [10.88, 4.45, 1.83], [4.63, 8.43, 4.58], [5.47, 11.25, 3.18], [9.46, 6.4, 9.13], [2.19, 1.33, 0.38], [9.85, 9.99, 3.29], [8.91, 8.09, 5.06], [0.75, 0.15, 6.72], [4.7, 4.55, 6.86], [11.04, 5.34, 6.57], [9.14, 2.5, 2.12], [6.87, 3.17, 9.7], [4.56, 7.83, 11.24], [9.21, 5.15, 4.07], [11.18, 3.53, 4.57], [5.03, 6.92, 8.73], [1.03, 11.2, 4.03], [4.17, 3.47, 11.72], [2.79, 2.01, 7.49], [6.26, 11.06, 7.72], [8.43, 5.84, 6.42], [1.77, 2.99, 9.83], [7.38, 7.78, 10.22], [2.3, 8.4, 0.92], [10.88, 11.25, 10.89], [7.46, 8.52, 7.8], [8.15, 1.13, 8.39], [6.63, 1.06, 5.64], [10.71, 1.98, 9.28], [2.11, 4.52, 5.85], [0.89, 7.43, 6.43], [11.32, 2.21, 11.72], [3.88, 10.61, 0.67], [7.01, 6.66, 3.66], [2.33, 7.2, 3.81]]}}, "density": {"method": "The volume that VASP's r²SCAN gave after the learned potential's quench.", "known_error": "Against 31 measured amorphous metals it was 3% high on average, and its root-mean-square error in a change was 9%.", "g_per_cm3": 19.7}, "resistivity": {"method": "Calculated by the Kubo–Greenwood formula, in r²SCAN without spin, by our plane-wave PAW DFT code, at 500 eV on a shifted 3×3×3 mesh. The formula's delta function is broadened to a half-width of 0.1 eV at 1/e of its height. The conductivity is averaged over the axes. The structure is VASP's relaxed one, with no thermal motion, so the temperature enters only by the Fermi function. Spin–orbit coupling, localisation beyond the cell, and a real sample's impurities, voids and surfaces are left out.", "known_error": "It narrowly missed our bar on 93 measured amorphous metals with under 40% of Mn, Fe and Co. It was about 10% low on average, and the root-mean-square error of the logarithm was 26% (32% among films), against 53% for one constant. By a split made afterwards, the 71 that are based on transition metals give 21% against 28%, with 83% of clearly different pairs in the right order, where our bar is 85%. All ten that measure over 300 µΩ cm came out at 0.4 to 0.7 of that. Only one of the 93 held nitrogen, and none was a boride or phosphide of an early transition metal.", "cautions": ["Some of these results are doubtful; see the notes after them."], "at_300_k_microohm_cm": 144.0, "at_other_broadenings_microohm_cm": {"0.05 eV": 158.0, "0.2 eV": 139.0, "0.4 eV": 135.0}, "notes_on_the_results": {"cautions": ["In this cell, the program found no broadening at which the conductivity is level at 300 K.", "Among the checked alloys that were calculated at 100 to 200 µΩ cm, one constant did as well as this method (22%), so a small difference from another such alloy may not be real."]}}, "density_of_states": {"method": "Our sums over the same levels, in r²SCAN without spin, by our plane-wave PAW DFT code, each broadened by exp(−x²/s²) with s = 0.15 eV, and counting both spins.", "known_error": "It wasn't checked against measurements. A measured Sommerfeld coefficient is larger than the bare one, by the electrons' coupling to vibrations and spins.", "at_the_fermi_level_per_ev_and_atom": 0.68}, "run_times": ["r²SCAN ground state and Kubo–Greenwood sums in our DFT code (102 atoms): 421 s on 16 vCPUs (AMD EPYC)."]}